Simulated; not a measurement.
{"formula": "C12H8Br2O4S2", "space_group": "C2/c", "property": "relaxed structure and formation energy", "method": {"name": "r²SCAN+rVV10", "program": "dft", "known_error": "On molecular and organic crystals with hydrogen in our tests, none with a Hubbard U, it put 14 formation energies 0.1 eV per atom below their measured enthalpies, and made volumes 5% too small, on average. Its competing phases and elements may have used any of our builds. Put on one zero, their energies agreed within 0.13 meV per atom in nine of ten, but about one magnetic run in fifty ended in another state."}, "notes": ["The hull is built from a list of measured and predicted phases of these elements, in the same method. Most of those were relaxed by a learned potential and then loosely by DFT, which in a few left the potential's cell as it was.", "The formation energy leaves out zero-point energy, which matters with so much hydrogen.", "The cohesive energy is relative to free atoms, and not to free molecules.", "An organic compound can lie far above the hull and still keep, since its bonds change only over high barriers.", "The groups are judged by their atoms' distances, and leave out bonds to metals.", "A label such as C1 counts that element's sites, in the structure's order.", "The formation energy is relative to graphite, H₂ molecules, O₂ molecules, orthorhombic S₈ and solid Br₂.", "Our list of phases has no other structure of this formula, so none was compared.", "In a crystal of molecules, the gap in r²SCAN+rVV10 was typically 35 to 45% narrower than by G₀W₀ in our tests."], "structure": {"cell": {"a": 19.172, "b": 5.086, "c": 15.722, "beta": 120.4}, "sites": [["C", "8f", 0.0305, 0.0958, 0.0109], ["C", "8f", 0.0713, 0.1437, 0.9611], ["C", "8f", 0.1236, 0.0366, 0.8616], ["C", "8f", 0.1304, 0.3454, 0.0033], ["C", "8f", 0.135, 0.4467, 0.0866], ["C", "8f", 0.1484, 0.3204, 0.8685], ["H", "8f", 0.0976, 0.4401, 0.8146], ["H", "8f", 0.1023, 0.038, 0.2876], ["H", "8f", 0.1738, 0.0827, 0.4161], ["H", "8f", 0.199, 0.3388, 0.8557], ["O", "8f", 0.0564, 0.0118, 0.8785], ["O", "8f", 0.1763, 0.4255, 0.9656], ["S", "8f", 0.066, 0.3056, 0.1119], ["Br", "8f", 0.2024, 0.2816, 0.6646]], "relaxed_in": "r²SCAN+rVV10", "before_relaxation": {"source": "a measured one from the Crystallography Open Database", "space_group": "C2/c", "cell": {"a": 19.311, "b": 5.173, "c": 15.885, "beta": 120.46}, "sites": [["C", "8f", 0.0307, 0.096, 0.0114], ["C", "8f", 0.0705, 0.1476, 0.962], ["C", "8f", 0.1218, 0.0531, 0.8616], ["C", "8f", 0.1286, 0.348, 0.0046], ["C", "8f", 0.1332, 0.4432, 0.0867], ["C", "8f", 0.145, 0.3326, 0.8693], ["H", "8f", 0.1008, 0.438, 0.823], ["H", "8f", 0.1028, 0.007, 0.296], ["H", "8f", 0.1693, 0.053, 0.411], ["H", "8f", 0.1855, 0.348, 0.858], ["O", "8f", 0.0551, 0.022, 0.8785], ["O", "8f", 0.1744, 0.4316, 0.9669], ["S", "8f", 0.0655, 0.2992, 0.1124], ["Br", "8f", 0.2002, 0.2892, 0.6655]]}}, "values": {"formation_energy_eV_per_atom": -0.141, "energy_above_hull_meV_per_atom": 347, "cohesive_energy_eV_per_atom": 4.85, "band_gap_eV": 2.12, "gap_is_direct": false, "least_direct_gap_eV": 2.48, "density_g_per_cm3": 2.21, "volume_Å3_per_atom": 11.81, "magnetic_order": "none", "covalent_groups_of_non_metals_per_formula_unit": {"C12H8Br2O4S2": 1}, "dimensions_of_bonding": 0, "is_polar": false, "nearest_neighbours_Å": {"C–H": 1.09, "C–O": 1.35, "C–C": 1.37, "C–S": 1.72, "C–Br": 1.87}, "neighbours": {"C1": "2 C at 1.38 and 1.43 Å (128° apart) and 1 S at 1.74 Å", "C2 and C4": "1 O at 1.35 to 1.36 Å and 2 C at 1.37 to 1.42 Å", "C3 and C6": "2 H at 1.09 to 1.10 Å (110° apart), 1 O at 1.44 to 1.45 Å and 1 C at 1.51 Å (O–C–C 110 to 111°)", "C5": "1 C at 1.37 Å, 1 S at 1.72 Å and 1 Br at 1.87 Å", "H1, H2, H3 and H4": "1 C at 1.09 to 1.10 Å", "O1 and O2": "2 C at 1.35 to 1.45 Å (111 to 112° apart)", "S": "2 C at 1.72 and 1.74 Å (92° apart)", "Br": "1 C at 1.87 Å"}, "lowest_mixture_of_other_formulas": [{"formula": "C", "share_of_atoms": 0.411}, {"formula": "(H3O)Br", "space_group": "R3m", "share_of_atoms": 0.268, "formation_energy_eV_per_atom": -0.827, "structure_is_from": "the Materials Project"}, {"formula": "(H3O)Br·2H2O", "space_group": "Cc", "share_of_atoms": 0.196, "formation_energy_eV_per_atom": -0.978, "structure_is_from": "the Materials Project"}, {"formula": "S", "share_of_atoms": 0.071}, {"formula": "CO2", "space_group": "Pa-3", "share_of_atoms": 0.054, "formation_energy_eV_per_atom": -1.384, "structure_is_from": "the Materials Project"}], "energy_above_that_mixture_meV_per_atom": 347}, "measured": ["Measured at 173 K: a = 19.311 Å, b = 5.173 Å, c = 15.885 Å and β = 120.46° (Pham and Bader, Crystal Growth & Design, 2014; COD 4510190). The relaxed volume is 3.3% smaller. In the measured cell, the relaxed fractional coordinates put every atom but H within 0.10 Å of its measured place, and every H within 0.29 Å. A measured place of H is often rough, above all where it was found with X-rays, which hardly see H and put it too near the atom that it is bonded to."], "notes_on_the_results": {"notes": ["DFT reaches this structure both by itself and after a learned potential has taken the relaxation's first steps. No distortion of lower symmetry was looked for, except any that an order of spins or orbitals brings, so the crystal may be unstable against one.", "The strongest bonds, judged by their lengths, form separate C₁₂H₈O₄S₂Br₂ groups, and the shortest contact between those is H–O at 2.61 Å. Between atoms other than H it is O–O at 3.04 Å.", "No moments survive from a start with parallel spins.", "The band gap is indirect, from the zone-boundary point k = (1, 0, 0) to the zone-boundary point k = (0.5, 0.5, −0.5). The least direct gap lies at a point near k = (0.97, 0.23, 0.03). Here k is in the reciprocal axes of the conventional cell."]}, "run_times": {"relaxation_and_ground_state": ["The learned potential PET-MAD, first guess at the structure, which DFT may not use (56 atoms): 28 s on 4 vCPUs (AMD EPYC).", "r²SCAN+rVV10 single point, 2 runs (56 atoms, 24 k-points, spin-polarised): 12 to 18 s each on 16 vCPUs.", "r²SCAN+rVV10 relaxation, 4 runs (56 atoms): from 15 s (16 k-points, 7 steps) to 34 s (24 k-points, 13 steps) on 16 vCPUs, summing to 87 s.", "r²SCAN+rVV10 single point with band energies, 3 runs (56 atoms, 24 k-points): from 18 s (bands at 15 k-points) to 31 s (bands at 67 k-points) on 16 vCPUs, summing to 74 s.", "Together these used 53 vCPU-minutes."]}}